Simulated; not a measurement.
{"formula": "BaLa4Ag5", "space_group": "P4/mmm", "property": "plasma frequency and Fermi velocity", "method": {"name": "r²SCAN", "program": "The DFT code and BoltzTraP2 26.3.1", "known_error": "In our tests on 28 metals, its plasma frequencies missed the measured ones by 13% in the median and were mostly too high, most of all in the magnets Fe and FeSn, at 1.7 and 2.6 times the measured."}, "notes": ["BoltzTraP2 interpolated the bands from 507 irreducible k-points. The sums over the Fermi surface are at 300 K, without spin–orbit coupling. The plasma frequency is Drude's, unscreened. All electrons are taken to have one mean free path λ, which isn't calculated. Correlations that make electrons heavier are left out."], "structure": {"cell": {"a": 3.868, "c": 19.297}, "sites": [["Ba", "1a", 0, 0, 0], ["La", "2g", 0, 0, 0.2082], ["La", "2g", 0, 0, 0.4033], ["Ag", "1d", 0.5, 0.5, 0.5], ["Ag", "2h", 0.5, 0.5, 0.12], ["Ag", "2h", 0.5, 0.5, 0.304]], "relaxed_in": "r²SCAN", "starting_structure": "a calculated one from the Alexandria database"}, "values": {"plasma_frequency_eV": 3.95, "rms_fermi_velocity_1e5_m_per_s": 4.7, "resistivity_times_mean_free_path_1e-16_ohm_m2": 15.3, "lowest_plasma_frequency_eV": 2.93, "highest_plasma_frequency_eV": 4.38, "resistivity_times_mean_free_path_along_best_axis_1e-16_ohm_m2": 12.5, "resistivity_times_mean_free_path_along_worst_axis_1e-16_ohm_m2": 28.2}, "ground_state": {"method": "r²SCAN", "program": "dft", "energy_above_hull_meV_per_atom": 20, "magnetic_order": "none"}, "notes_on_the_results": {"notes": ["The plasma frequency is 4.38 eV in the ab plane and 2.93 along c, with a root mean square of 3.95. On their own k-mesh, these sums have 0.78 states per eV and atom at the Fermi level.", "The resistivity times λ is 12.5 × 10⁻¹⁶ Ω m² in the ab plane and 28.2 along c, with a harmonic mean of 15.3."]}, "run_times": {"this_property": ["r²SCAN single point with band energies (10 atoms, 144 k-points, bands at 44 k-points): 25 s on 4 vCPUs (AMD EPYC).", "r²SCAN single point with band energies, 6 runs (10 atoms, 144 k-points): from 14 s (bands at 98 k-points) to 30 s (bands at 320 k-points) on 16 vCPUs (AMD EPYC), summing to 2.4 min.", "BoltzTraP2, band interpolation and Boltzmann transport, 4 runs (10 atoms, 9 bands): from 4 s (98 irreducible k-points) to 7 s (507 irreducible k-points) on 4 vCPUs, summing to 21 s.", "Together these used 41 vCPU-minutes."]}}